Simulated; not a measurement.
{"formula": "BaPdO2", "space_group": "Cmcm", "property": "band gap", "method": {"name": "HSE06, without phonons or spin–orbit coupling, but for the values that name the coupling", "program": "dft", "known_error": "We have no test on such crystals, and in our tests on nine compounds of Pd, Pt or Ir without moments, none an oxide, fluoride or chloride, HSE06 missed the measured gap by 0.3 eV on average, either way."}, "notes": ["If this gap lies between the filled and the empty d levels of Pd, excitations within that shell can absorb light far below it.", "HSE06's band edges were sought on its k-mesh, at points where the ground state's bands lie at or near their edges, and where its own levels pointed to a narrower gap. So a place that symmetry doesn't fix is usually taken from those bands, and is only rough.", "Coordinates of k are in the reciprocal axes of the conventional cell."], "caution": "The crystal's structure or ground state is in some doubt; see the notes after the results.", "values": {"band_gap_eV": 3.4, "gap_type": "indirect", "valence_top_at": "near k = (0.4, 0, 0)", "conduction_bottom_at": "zone-boundary point k = (0, 0, 0.5)", "least_direct_gap_eV": 3.75, "least_direct_gap_at": "near k = (0, 0.22, 0.33)", "band_gap_with_spin_orbit_eV": 3.39}, "structure": {"cell": {"a": 4.553, "b": 11.133, "c": 5.998}, "sites": [["Ba", "4c", 0, 0.1889, 0.25], ["Pd", "4c", 0, 0.4938, 0.25], ["O", "8f", 0, 0.376, 0.5103]], "relaxed_in": "r²SCAN", "starting_structure": "a calculated one, made by putting other elements into a structure from the Materials Project or the Crystallography Open Database and relaxing it with the learned potential PET-OMat"}, "ground_state": {"method": "r²SCAN", "program": "dft", "energy_above_hull_meV_per_atom": 21, "band_gap_eV": 1.91, "magnetic_order": "none"}, "notes_on_the_results": {"notes": ["The gap with spin–orbit coupling is HSE06's, less the 0.01 eV that the coupling takes from the gap in r²SCAN on this structure.", "The remaining notes are on the crystal's structure and ground state.", "The crystal lies 21 meV per atom above another structure of this formula, one from our own calculations in space group Pnma."]}, "run_times": {"this_property": ["HSE06 single point with band energies (8 atoms, 72 k-points, bands at 6 k-points): 22 s on 16 vCPUs (AMD EPYC).", "r²SCAN+SOC single point with band energies (8 atoms, 72 k-points, with a search for the band edges over many further k-points): 10 s on 16 vCPUs (AMD EPYC).", "Together these used 8.5 vCPU-minutes.", "Of these, the runs added for a study of the band edges with spin–orbit coupling (methods run: r²SCAN+SOC) used 2.7 vCPU-minutes.", "A calculation may also rest on runs that weren't added for it."]}}